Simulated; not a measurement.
{"formula": "LaMg2Au2Zn2", "space_group": "R-3m", "property": "electric field gradients and quadrupole couplings", "method": {"name": "r²SCAN", "program": "dft", "known_error": "These runs use's own PAW data, which differ from the ground state's."}, "notes": ["The gradients are for atoms at rest. Vzz is the tensor's principal value of largest size. A coupling is the size of eQVzz/h, for the isotope's tabulated quadrupole moment Q (Stone, IAEA, INDC(NDS)-0833, 2021).", "Spin–orbit coupling is left out, which can move the gradients at and beside Au. In our tests it moved some heavy elements' by next to nothing, and Bi's in Bi₂Se₃ by over half."], "caution": "Some of these results are doubtful; see the notes after them.", "values": {"sites": {"La": {"Vzz_1e21_V_per_m2": -2.67, "asymmetry": 0.0, "isotope": "139La", "quadrupole_coupling_size_MHz": 13.3, "highest_NQR_line_MHz": 2.85}, "Mg": {"Vzz_1e21_V_per_m2": 0.0}, "Au": {"Vzz_1e21_V_per_m2": 21.6, "asymmetry": 0.0, "Vzz_axis": "along c (towards a neighbouring Mg)", "isotope": "197Au", "quadrupole_coupling_size_MHz": 285, "highest_NQR_line_MHz": 143}, "Zn": {"Vzz_1e21_V_per_m2": 9.58, "asymmetry": 0.0, "isotope": "67Zn", "quadrupole_coupling_size_MHz": 28.3, "highest_NQR_line_MHz": 8.48}}}, "structure": {"cell": {"a": 4.521, "c": 24.857}, "sites": [["La", "3a", 0, 0, 0], ["Mg", "6c", 0, 0, 0.1344], ["Au", "6c", 0, 0, 0.2469], ["Zn", "6c", 0, 0, 0.4164]], "relaxed_in": "r²SCAN", "starting_structure": "a calculated one from the Alexandria database"}, "ground_state": {"method": "r²SCAN", "program": "dft", "energy_above_hull_meV_per_atom": 40, "magnetic_order": "none"}, "notes_on_the_results": {"notes": ["By Löwdin's projections in the DFT code, Au's d orbitals hold 9.74 electrons, and dxy + dx²−y² − (dxz + dyz)/2 − dz² is −0.01, with z along the axis of Vzz. These counts move charge from anions to cations, so they compare only between sites with like neighbours, and to about 0.03 electron. A positive imbalance makes Vzz more positive, but uneven p orbitals, which aren't counted, often outweigh it.", "At Mg, Vzz is under 0.005 in size, and is counted as zero.", "The gradient at Au is less sure than the known error says. Those of linear gold(I) were 11 to 38% too small, and those of square-planar gold(III) up to 1.9 mm/s off, most of all where the measured one is near zero.", "At La and Zn, a coarser mesh of k-points may change the gradient by up to a quarter, or by 0.04 × 10²¹ V/m² where it is small."]}, "run_times": {"this_property": ["r²SCAN single point with electric field gradients (7 atoms, 2,916 k-points): 2.0 min on 4 vCPUs (Intel Xeon).", "r²SCAN single point with electric field gradients on a coarser k-mesh as a check (7 atoms, 1,372 k-points): 37 s on 4 vCPUs (Intel Xeon).", "r²SCAN single point (7 atoms, 722 k-points): 24 s on 4 vCPUs (AMD EPYC).", "Together these used 12 vCPU-minutes."]}}